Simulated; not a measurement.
{"formula": "Ag5(BF4)F4", "space_group": "I-4", "property": "effective masses", "method": {"name": "r²SCAN without spin–orbit coupling or phonons, as the bare bands' conductivity masses, averaged over each edge's carriers at 300 K", "program": "The DFT code and BoltzTraP2 26.3.1"}, "notes": ["A carrier's mass is the harmonic mean over directions.", "The distance to the next band is the least at one k-point, among the states within 0.1 eV of the edge.", "Coordinates of k are in the reciprocal axes of the conventional cell.", "The remaining notes are on the crystal's structure and ground state.", "r²SCAN puts Cu's and Ag's filled d levels too high, so such a compound's gap is typically 1 to 2 eV too narrow, and can close."], "caution": "Some of these results are doubtful; see the notes after them.", "structure": {"cell": {"a": 6.913, "c": 8.587}, "sites": [["Ag", "2a", 0, 0, 0], ["Ag", "8g", 0.1287, 0.2877, 0.608], ["B", "2c", 0, 0.5, 0.25], ["F", "8g", 0.0031, 0.6673, 0.3414], ["F", "8g", 0.1268, 0.2832, 0.8854]], "relaxed_in": "r²SCAN", "starting_structure": "a calculated one from the Alexandria database"}, "values": {"electron_mass_mₑ": 0.53, "electron_masses_by_direction_mₑ": {"in the ab plane": 0.56, "along c": 0.47}, "electron_density_of_states_mass_mₑ": 0.52, "effective_density_of_conduction_states_at_300_K_per_cm3": 9.4e+18, "conduction_bottom_at": "Γ", "distance_to_the_next_conduction_band_eV": 4.16, "hole_mass_mₑ": 11, "hole_masses_by_direction_mₑ": {"in the ab plane": 8.9, "along c": 17}, "hole_density_of_states_mass_mₑ": 12, "effective_density_of_valence_states_at_300_K_per_cm3": 1e+21, "valence_top_at": "zone-boundary point k = (0.5, 0.5, 0)", "distance_to_the_next_valence_band_eV": 0.12}, "ground_state": {"method": "r²SCAN", "program": "dft", "energy_above_hull_meV_per_atom": 88, "magnetic_order": "none"}, "notes_on_the_results": {"notes": ["The gap of these bands, 1.11 eV, is well under HSE06's with spin–orbit coupling, 2.44, so their edges may be other states than the real ones, or have other shapes."], "on_the_method": {"known_error": "We have no test on bands as narrow as its holes', whose masses depend strongly on the functional, and whose real carriers often hop as small polarons."}}, "run_times": {"this_property": ["r²SCAN single point with band energies (14 atoms, 4×4×4 k-mesh, bands at 46 k-points): 19 s on 4 vCPUs (AMD EPYC).", "r²SCAN single point with band energies, 4 runs (14 atoms, 4×4×4 k-mesh): from 11 s (bands at 75 k-points) to 26 s (bands at 320 k-points) on 16 vCPUs (AMD EPYC), summing to 78 s.", "BoltzTraP2, band interpolation and Boltzmann transport (14 atoms, 7 bands, 338 irreducible k-points): 8 s on 4 vCPUs (AMD EPYC).", "Together these used 23 vCPU-minutes."]}}